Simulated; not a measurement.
{"formula": "Ag2PdPt3S8", "space_group": "P2/m", "property": "refractive index and optical absorption", "method": {"name": "r²SCAN by independent particles, moved to HSE06's gap, without excitons, local fields, phonons or spin–orbit coupling", "program": "dft", "known_error": "In our tests on 54 crystals with direct gaps over 1.2 eV, it missed the refractive index measured below the gap by 3% on average, while Abbe numbers were about a quarter too high, and absorption near the edge was often only half the measured."}, "notes": ["If p, d or f levels of Pt form a band edge, spin–orbit coupling mixes them, which can brighten a weak or forbidden transition, though not one that parity forbids, and can shrink the spread between polarisations.", "The onsets share the error of HSE06's gap. In our tests on nine compounds of Pd, Pt or Ir without moments, none an oxide, fluoride or chloride, HSE06 missed the measured gap by 0.3 eV on average, either way.", "Coordinates of k are in the reciprocal axes of the conventional cell.", "The remaining notes are on the crystal's structure and ground state.", "r²SCAN puts Cu's and Ag's filled d levels too high, so such a compound's gap is typically 0.6 to 1.1 eV too narrow, and can close."], "caution": "Some of these results are doubtful; see the notes after them.", "structure": {"cell": {"a": 6.282, "b": 7.164, "c": 6.8, "beta": 117.36}, "sites": [["Ag", "2m", 0.2218, 0, 0.4051], ["Pd", "1b", 0, 0.5, 0], ["Pt", "1h", 0.5, 0.5, 0.5], ["Pt", "2j", 0.5, 0.2548, 0], ["S", "2m", 0.2536, 0, 0.7861], ["S", "2n", 0.2315, 0.5, 0.7943], ["S", "4o", 0.3005, 0.2793, 0.2251]], "relaxed_in": "r²SCAN", "starting_structure": "a calculated one, made by putting other elements into a structure from the Materials Project or the Crystallography Open Database and relaxing it with the learned potential PET-OMat"}, "values": {"refractive_index_at_long_wavelengths": 3.87, "electronic_permittivity": 15.0, "refractive_index_at_589_nm": 3.98, "refractive_index_at_589_nm_by_polarisation": {"at 5° from a": 3.62, "nearly perpendicular to the ab plane": 4.38, "along b": 4.16}, "birefringence_at_long_wavelengths": 0.487, "birefringence_at_589_nm": 0.761, "abbe_number": null, "onset_of_direct_absorption_at_1_per_μm_eV": 1.12, "onset_above_band_gap_eV": 0.37, "onset_of_direct_absorption_at_10_per_μm_eV": 1.47, "direct_absorption_at_589_nm_per_μm": 39, "efficiency_of_an_ideal_solar_cell_0.5_μm_thick_by_direct_absorption_percent": 18.8}, "ground_state": {"method": "r²SCAN", "program": "dft", "energy_above_hull_meV_per_atom": 19, "magnetic_order": "none"}, "notes_on_the_results": {"notes": ["Every transition is moved up by 0.48 eV, which makes the least direct gap 1.05 eV, as in HSE06. The band gap in HSE06 is 0.76 eV, and without phonons nothing is absorbed between the two.", "The transition across r²SCAN's least direct gap, at the zone-boundary point k = (0.5, 0.5, 0), is weak: its Kane energy 2|p|²/m is 0.14 eV, as a mean over polarisations. The first transition at that point whose mean Kane energy is 1 eV or more lies 0.66 eV higher.", "Some polarisation reaches 1 per μm at 1.08 eV, and at 1.27 eV all of them do, a spread of 0.20 eV. The first polarisation lies along b and the last at 39° from c, 90° apart.", "Up to 8 eV, the mean ε₂, smoothed, has peaks of 16 at 1.7 eV and 17 at 2.8 eV.", "Light of 589 nm lies above the direct gap, so the index there is the real part of a complex one, which we haven't tested and which can change fast with the wavelength. The mean index doesn't rise from 656 nm to 486, where it is 4.15 and 3.69, so it has no Abbe number.", "Sunlight (AM1.5G) offers 57.3 mA/cm² above the band gap of 0.76 eV, of which a film 500 nm thick on a mirror, with no reflection at its front, absorbs 43.5 by direct transitions. With only the radiative loss of a perfect absorber with that gap, a film's efficiency would be 18.8%.", "Spin–orbit coupling, which is left out, narrows the least direct gap by 0.06 eV, and may move the onsets by as much."]}, "run_times": {"this_property": ["HSE06 single point with band energies (14 atoms, 72 k-points, bands at 8 k-points): 61 s on 16 vCPUs (AMD EPYC).", "HSE06 single point (14 atoms, 72 k-points): 4.8 min on 16 vCPUs (AMD EPYC).", "r²SCAN single point with independent-particle optics, 2 runs (14 atoms, 120 k-points): 41 s (1 k-point for the optics, 40 empty bands) and 18 min (73 empty bands) on 4 vCPUs (AMD EPYC).", "Together these used 2.8 vCPU-hours."]}}